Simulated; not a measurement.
{"material": "amorphous Mg₀.₆Zr₀.₄O₁.₄ on GaN", "family": "amorphous insulators on GaN and silicon carbide", "design": {"channel": "GaN", "host": "Mg", "guest": "Zr", "share": 0.4, "nitrogen": 0}, "what": "one cell of amorphous Mg₀.₆Zr₀.₄O₁.₄", "formula": "Mg28Zr19O66", "method": "Quenched from the melt with the learned potential PET-MAD, which also gave the vibrations, and relaxed with its cell in r²SCAN (our DFT code). The gap with vibrations is from one snapshot, so its difference from the gap at rest is noisy. A gap is at Γ. It passes over one filled level for every 20 anions, and up to as many empty ones that are spread over fewer than ten atoms. The optical permittivity is from r²SCAN in VASP.", "check_against_measurements": {"summary": "Barriers for holes were compared with 18 photoemission values from three groups, mostly of simple oxides on GaN. A change of insulator within one group's values was 0.63 eV off, against 1.03 eV for predicting no change, but among the metal oxides alone it was hardly better than predicting no change. Barriers for electrons failed the same check (1.6 eV off, no better than no change), and oxynitrides, the interface's own dipole and the other properties are unchecked.", "properties": {"barrier for holes": {"bar": "missed, with an error in a change of 0.63 eV, where 0.5 was allowed and predicting no change gives 1.03", "least_change_taken_as_resolved": "0.65 eV"}}, "failed": {"barrier for electrons": "an error in a change of 1.63 eV, against a bar of 0.50 and 1.60 for predicting no change"}}, "known_limit": "Against 12 measured cases on GaN and SiC, ten of this method's conduction edges were within about 0.8 eV, as often high as low. MgO's was about 3 eV too low, and that of an oxide of Al and Ti 1.5 eV too high. So a change in the barrier for electrons between insulators was no better than predicting none.", "caveats": ["By our own rule, a cell is partly crystallised if its cations' strongest Bragg peak is over half a perfect crystal's. Glassy ones have 0.15 to 0.4 of it, and some lie between.", "The hybrid's gaps of these glasses can miss those of real films by about 2 eV either way. Silica's is 9.9 eV against a measured 8.9 (Afanas'ev and Stesmans, 2000), and MgO's barriers on GaN are 2.3 eV for holes and 0.1 for electrons, against a measured 1.2 and 2.8 (Supardan and colleagues, 2019)."], "quench_ps": 13.8, "partly_crystallised": false, "density_g_cm3": 4.091, "optical_permittivity_zz": 3.542, "gap_ev": {"r2scan": 4.231, "hse06": 5.271, "dielectric_dependent_pbe0": 6.322, "dielectric_dependent_pbe0_with_vibrations": 6.078}, "cations": {"Mg": {"anions_around": 5.0, "median_bond_angstrom": 2.045}, "Zr": {"anions_around": 6.105, "median_bond_angstrom": 2.119}}, "largest_force_left_ev_angstrom": 0.038, "structure_from_learned_potential": {"lattice_angstrom": [[11.213, 0.0, 0.0], [0.0, 11.213, 0.0], [0.0, 0.0, 11.213]], "sites_fractional": [["O", 0.4115, 0.8541, 0.4274], ["O", 0.9096, 0.2391, 0.702], ["O", 0.006, 0.0156, 0.5297], ["O", 0.5504, 0.3347, 0.3506], ["Mg", 0.6817, 0.5302, 0.6767], ["Mg", 0.8366, 0.6059, 0.8946], ["Mg", 0.2218, 0.9361, 0.0903], ["Mg", 0.3914, 0.4562, 0.5322], ["O", 0.9065, 0.0515, 0.3135], ["Zr", 0.6948, 0.7433, 0.155], ["O", 0.1824, 0.8654, 0.649], ["Mg", 0.7869, 0.0085, 0.8213], ["Zr", 0.2964, 0.0193, 0.8375], ["O", 0.5594, 0.3384, 0.8738], ["O", 0.9979, 0.4995, 0.2515], ["Zr", 0.0832, 0.0693, 0.368], ["Mg", 0.3433, 0.8496, 0.5949], ["O", 0.2034, 0.3392, 0.2062], ["O", 0.7646, 0.1646, 0.8864], ["Mg", 0.2088, 0.2744, 0.8276], ["O", 0.5042, 0.5296, 0.1727], ["Mg", 0.8916, 0.3258, 0.5538], ["O", 0.0504, 0.6898, 0.4149], ["Mg", 0.1305, 0.7545, 0.2708], ["O", 0.4271, 0.3243, 0.0894], ["O", 0.5922, 0.8179, 0.5752], ["Mg", 0.7687, 0.1988, 0.0498], ["Zr", 0.5838, 0.473, 0.986], ["O", 0.6085, 0.1894, 0.6853], ["O", 0.1414, 0.0743, 0.1807], ["O", 0.1612, 0.9009, 0.364], ["O", 0.957, 0.7696, 0.6389], ["O", 0.718, 0.1574, 0.2166], ["Mg", 0.4903, 0.6649, 0.5743], ["O", 0.7704, 0.9755, 0.6446], ["O", 0.6248, 0.9371, 0.8175], ["O", 0.9649, 0.5157, 0.0076], ["O", 0.7704, 0.6192, 0.5253], ["O", 0.5877, 0.0503, 0.4721], ["Mg", 0.8343, 0.0284, 0.4853], ["Zr", 0.0724, 0.8081, 0.773], ["Zr", 0.5498, 0.7721, 0.8454], ["O", 0.1729, 0.1264, 0.731], ["Zr", 0.4893, 0.9546, 0.0683], ["O", 0.9518, 0.9546, 0.8233], ["O", 0.1527, 0.9286, 0.9198], ["O", 0.5815, 0.7968, 0.0258], ["O", 0.6858, 0.3673, 0.1046], ["Zr", 0.5821, 0.0176, 0.655], ["O", 0.6287, 0.9259, 0.2131], ["Zr", 0.8505, 0.2374, 0.3119], ["Mg", 0.0068, 0.0899, 0.6954], ["Zr", 0.7469, 0.293, 0.7697], ["O", 0.0188, 0.2424, 0.383], ["O", 0.0013, 0.4553, 0.4944], ["O", 0.2492, 0.1203, 0.441], ["O", 0.7889, 0.4113, 0.3363], ["Mg", 0.1995, 0.5894, 0.4501], ["Mg", 0.6192, 0.2565, 0.5132], ["O", 0.5012, 0.5104, 0.6716], ["Zr", 0.5484, 0.2324, 0.1994], ["Mg", 0.4576, 0.3274, 0.7276], ["O", 0.571, 0.1162, 0.0491], ["Mg", 0.3035, 0.1456, 0.6082], ["O", 0.7789, 0.6095, 0.2571], ["O", 0.4249, 0.7478, 0.719], ["O", 0.1426, 0.255, 0.9853], ["Zr", 0.3177, 0.4824, 0.1946], ["O", 0.4123, 0.8905, 0.9101], ["O", 0.3033, 0.6134, 0.5842], ["O", 0.9173, 0.2939, 0.1296], ["Mg", 0.0267, 0.1618, 0.0744], ["Mg", 0.0939, 0.4009, 0.071], ["O", 0.3659, 0.8879, 0.1855], ["O", 0.7868, 0.1987, 0.4713], ["Mg", 0.1038, 0.3844, 0.3492], ["O", 0.3699, 0.1877, 0.8131], ["O", 0.5824, 0.7192, 0.2984], ["O", 0.3375, 0.0708, 0.0157], ["O", 0.4064, 0.1416, 0.2593], ["Mg", 0.0998, 0.6442, 0.9955], ["Mg", 0.7945, 0.9934, 0.1965], ["Zr", 0.5995, 0.8867, 0.3981], ["Mg", 0.4646, 0.2132, 0.9512], ["Mg", 0.0665, 0.8455, 0.5116], ["Mg", 0.3273, 0.988, 0.3385], ["O", 0.7256, 0.3795, 0.6043], ["O", 0.7766, 0.8625, 0.433], ["O", 0.8943, 0.05, 0.055], ["Zr", 0.9716, 0.8915, 0.0093], ["Mg", 0.2675, 0.1983, 0.1219], ["O", 0.7455, 0.4647, 0.8399], ["O", 0.1014, 0.7989, 0.1067], ["Mg", 0.3503, 0.2584, 0.3922], ["O", 0.2713, 0.4283, 0.4003], ["O", 0.9572, 0.7364, 0.9126], ["O", 0.5009, 0.5589, 0.4386], ["O", 0.1795, 0.6687, 0.8332], ["Mg", 0.4064, 0.7421, 0.2882], ["Zr", 0.6151, 0.5141, 0.321], ["O", 0.4764, 0.5995, 0.9029], ["O", 0.2938, 0.4138, 0.7661], ["O", 0.2187, 0.5308, 0.062], ["Zr", 0.8503, 0.4739, 0.1398], ["O", 0.4157, 0.2804, 0.5577], ["O", 0.3961, 0.001, 0.6691], ["Zr", 0.3317, 0.5849, 0.7702], ["Zr", 0.9089, 0.573, 0.4062], ["Zr", 0.7776, 0.7852, 0.6071], ["O", 0.2683, 0.6405, 0.2859], ["O", 0.8435, 0.8345, 0.1297], ["O", 0.7253, 0.5968, 0.0355], ["O", 0.7097, 0.6967, 0.7636]]}, "structure_after_r2scan": {"lattice_angstrom": [[10.954, 0.183, 0.314], [0.183, 11.222, -0.125], [0.314, -0.125, 11.47]], "sites_fractional": [["O", 0.4061, 0.876, 0.4219], ["O", 0.9173, 0.237, 0.6895], ["O", 0.0017, 0.0136, 0.5297], ["O", 0.5381, 0.3511, 0.3515], ["Mg", 0.6583, 0.5153, 0.7171], ["Mg", 0.8576, 0.5819, 0.9097], ["Mg", 0.2312, 0.9323, 0.0929], ["Mg", 0.3876, 0.46, 0.528], ["O", 0.9108, 0.0528, 0.3145], ["Zr", 0.698, 0.7428, 0.1486], ["O", 0.1705, 0.8472, 0.6341], ["Mg", 0.7825, 0.9932, 0.8144], ["Zr", 0.2941, 0.0325, 0.854], ["O", 0.5636, 0.3452, 0.8687], ["O", 0.0017, 0.4886, 0.2467], ["Zr", 0.0842, 0.0714, 0.372], ["Mg", 0.3467, 0.8523, 0.5931], ["O", 0.215, 0.3406, 0.2112], ["O", 0.7794, 0.1535, 0.8781], ["Mg", 0.2043, 0.2771, 0.8376], ["O", 0.5135, 0.5377, 0.1816], ["Mg", 0.8953, 0.3274, 0.5483], ["O", 0.0386, 0.6946, 0.401], ["Mg", 0.1291, 0.7546, 0.2615], ["O", 0.4452, 0.339, 0.0867], ["O", 0.5773, 0.8351, 0.5641], ["Mg", 0.7747, 0.1826, 0.0444], ["Zr", 0.5823, 0.4715, 0.9955], ["O", 0.6118, 0.1869, 0.6909], ["O", 0.1595, 0.0774, 0.1949], ["O", 0.1593, 0.9001, 0.3551], ["O", 0.9404, 0.745, 0.6226], ["O", 0.7205, 0.158, 0.2223], ["Mg", 0.5303, 0.6621, 0.5901], ["O", 0.7666, 0.9644, 0.6425], ["O", 0.6095, 0.9385, 0.8172], ["O", 0.977, 0.5059, 0.0121], ["O", 0.7374, 0.6247, 0.482], ["O", 0.5885, 0.0615, 0.4799], ["Mg", 0.8274, 0.0341, 0.4871], ["Zr", 0.0508, 0.7825, 0.7488], ["Zr", 0.528, 0.7718, 0.8477], ["O", 0.1732, 0.1289, 0.7407], ["Zr", 0.5032, 0.9613, 0.0696], ["O", 0.9598, 0.9386, 0.811], ["O", 0.1386, 0.9844, 0.9577], ["O", 0.5985, 0.8053, 0.0144], ["O", 0.6973, 0.3557, 0.0913], ["Zr", 0.5752, 0.018, 0.658], ["O", 0.6297, 0.9311, 0.2101], ["Zr", 0.8528, 0.2375, 0.3102], ["Mg", 0.0126, 0.084, 0.6929], ["Zr", 0.7532, 0.2862, 0.7703], ["O", 0.0152, 0.2457, 0.3925], ["O", 0.9969, 0.4651, 0.4864], ["O", 0.2499, 0.1236, 0.444], ["O", 0.7808, 0.4122, 0.3258], ["Mg", 0.1832, 0.5856, 0.4519], ["Mg", 0.6151, 0.2578, 0.5241], ["O", 0.4883, 0.503, 0.668], ["Zr", 0.5587, 0.2472, 0.2007], ["Mg", 0.4513, 0.3279, 0.7332], ["O", 0.5897, 0.121, 0.0495], ["Mg", 0.3002, 0.1431, 0.608], ["O", 0.7845, 0.61, 0.246], ["O", 0.4145, 0.7412, 0.7126], ["O", 0.1583, 0.2511, 0.9971], ["Zr", 0.3241, 0.4854, 0.2025], ["O", 0.389, 0.8817, 0.9233], ["O", 0.2594, 0.5859, 0.5984], ["O", 0.9289, 0.2837, 0.1357], ["Mg", 0.046, 0.1413, 0.0687], ["Mg", 0.1038, 0.3966, 0.0875], ["O", 0.3756, 0.8905, 0.1837], ["O", 0.7838, 0.2064, 0.47], ["Mg", 0.1066, 0.38, 0.3507], ["O", 0.3754, 0.1891, 0.8233], ["O", 0.5848, 0.7289, 0.2974], ["O", 0.3597, 0.0791, 0.02], ["O", 0.4157, 0.1501, 0.2561], ["Mg", 0.1087, 0.6372, 0.9978], ["Mg", 0.8025, 0.99, 0.2021], ["Zr", 0.5924, 0.9034, 0.3923], ["Mg", 0.4797, 0.2149, 0.9516], ["Mg", 0.0626, 0.8448, 0.4988], ["Mg", 0.3259, 0.9984, 0.3251], ["O", 0.7228, 0.3823, 0.6173], ["O", 0.7737, 0.8705, 0.4243], ["O", 0.8983, 0.0433, 0.0574], ["Zr", 0.9794, 0.8858, 0.0017], ["Mg", 0.2783, 0.1986, 0.1298], ["O", 0.7597, 0.4595, 0.8443], ["O", 0.1101, 0.7947, 0.0966], ["Mg", 0.3572, 0.2601, 0.397], ["O", 0.2722, 0.4294, 0.3996], ["O", 0.947, 0.7306, 0.9087], ["O", 0.4813, 0.5863, 0.4464], ["O", 0.1712, 0.675, 0.8365], ["Mg", 0.4037, 0.7485, 0.298], ["Zr", 0.6148, 0.536, 0.3366], ["O", 0.4933, 0.5998, 0.9012], ["O", 0.2868, 0.4131, 0.7854], ["O", 0.2272, 0.5318, 0.0733], ["Zr", 0.8483, 0.4621, 0.1387], ["O", 0.4137, 0.2799, 0.5629], ["O", 0.3872, 0.9996, 0.6777], ["Zr", 0.3181, 0.5808, 0.757], ["Zr", 0.9053, 0.5742, 0.3896], ["Zr", 0.7633, 0.7822, 0.5838], ["O", 0.2681, 0.6438, 0.2929], ["O", 0.8509, 0.8295, 0.1303], ["O", 0.7282, 0.5878, 0.0377], ["O", 0.6686, 0.6919, 0.7199]]}, "run_times": ["r²SCAN and HSE06 on the channel's crystal in our DFT code (4 atoms): 11 s on 16 vCPUs (Intel Xeon).", "melt, quench and vibrations of the glass with PET-MAD, 6 runs (113 atoms): 1,947 to 2,046 s each on 4 vCPUs (AMD EPYC).", "r²SCAN relaxation of the glass in our DFT code, 6 runs (113 atoms): 136 to 338 s each on 16 vCPUs (AMD EPYC, Intel Xeon).", "levels of the glass in our DFT code, once with HSE06 and twice with dielectric-dependent PBE0, 6 runs (113 atoms): 216 to 600 s each on 16 vCPUs (AMD EPYC, Intel Xeon).", "melt and quench of the insulator on the channel with PET-MAD, 10 runs (297 atoms): 811 to 1,640 s each on 16 vCPUs (AMD EPYC, Intel Xeon).", "r²SCAN relaxation of the stack in our DFT code, 10 runs (387 atoms): 334 to 731 s each on 16 vCPUs (AMD EPYC)."]}